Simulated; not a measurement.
{"formula": "PtSn", "space_group": "P6_3/mmc", "property": "relaxed structure and ground state", "method": {"name": "rVV10", "program": "VASP 6.6.1", "in_general": "The crystal is relaxed with density functional theory in VASP, a plane-wave PAW code, using rVV10, a nonlocal van der Waals functional, with spin. DFT starts from a learned potential's guess (PET-MAD or PET-OMat) where that lies near the starting structure, and from the starting structure too where the guess goes far. A few collinear magnetic orders are tried wherever a moment survives, and the relaxation keeps the starting symmetry unless such an order lowers it. All this is at 0 K, for perfectly ordered crystals, without zero-point energy, spin–orbit coupling or a Hubbard U. VASP gives the energies, forces and stresses, and our own optimiser moves the atoms and the cell, with the stress corrected for the finite cutoff."}, "values": {"volume_Å3_per_atom": 21.58, "density_g_per_cm3": 12.07, "formation_energy_eV_per_atom": -0.533, "band_gap_eV": 0.0, "magnetic_order": "none"}, "structure": {"cell": {"a": 4.226, "c": 5.583}, "sites": [["Pt", "2a", 0, 0, 0], ["Sn", "2c", "1/3", "2/3", 0.25]], "relaxed_in": "rVV10", "starting_structure": "a measured one from the Crystallography Open Database", "before_relaxation": {"space_group": "P6_3/mmc", "cell": {"a": 4.108, "c": 5.45}, "sites": [["Pt", "2a", 0, 0, 0], ["Sn", "2c", "1/3", "2/3", 0.25]]}}, "measured": ["Measured at an unlisted temperature: a = 4.108 Å and c = 5.450 Å (Durussel et al., Journal of Alloys and Compounds 215, 175, 1994; COD 1539840). The relaxed volume is 8.4% larger."], "notes_on_the_results": {"notes": ["Relaxed PtSn: space group P6_3/mmc, 4 atoms in the primitive cell, 21.58 Å³ per atom, 12.07 g/cm³", "Neighbours: Pt has 2 Pt at 2.79 Å and 6 Sn at 2.81 Å. Sn has 6 Pt at 2.81 Å. The shortest Sn–Sn distance is 3.71 Å.", "Formation energy: −0.533 eV per atom, from fcc Pt (space group Fm-3m) and grey Sn (space group Fd-3m).", "Magnetism: no moments. No lower state came from starting with parallel spins.", "Band gap (rVV10): none, so it is a metal. The density of states at the Fermi level, averaged over about 0.1 eV, is 0.41 per eV per atom."]}, "run_times": {"this_calculation": ["VASP, rVV10 single point, 3 runs (4 atoms, light settings): from 24 s (100 k-points, spin-polarised) to 49 s (384 k-points) on 16 vCPUs (AMD EPYC), summing to 1.8 min.", "The learned potential PET-OMat, finite-difference Hessian to precondition DFT's relaxation, 2 runs (4 atoms): 10 to 11 s each on 4 vCPUs (AMD EPYC).", "VASP, rVV10 relaxation, 2 runs (4 atoms): 2.8 min (294 k-points, 3 steps) and 3.0 min (1,690 k-points, 4 steps) on 16 vCPUs (AMD EPYC).", "VASP, rVV10 single point with band energies (4 atoms, 567 k-points, bands at 132 k-points): 59 s on 16 vCPUs (AMD EPYC).", "Together these used 2.3 vCPU-hours."]}}